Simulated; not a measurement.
{"formula": "TiCoPtCu", "space_group": "Pmmm", "property": "magnetic moments under pressure", "method": {"name": "r²SCAN, from cells of slightly less and more volume with the shape and atoms relaxed, at 0 K", "program": "dft", "known_error": "In our tests of r²SCAN on three strongly magnetic metals, the net moment's fall with pressure was within 12% of the measured one in two of them, but three times too small in YFe₂, and in 29 crystals whose d ln m/d ln V was 1 or more, another meta-GGA found no magnetic order in half, and typically differed by a factor of two in the rest."}, "notes": ["The values leave out spin–orbit coupling.", "The remaining notes are on the crystal's structure and ground state.", "r²SCAN puts the magnetic metals Cr, Fe and Co too low in energy beside many of their compounds, so one that has been made can seem unstable, most of all where that element is among its competing phases.", "r²SCAN can give a metal moments that are too large, or that the real one lacks, and can choose the wrong order."], "values": {"log_moment_slope_with_log_volume": 10.3, "hydrostatic_bulk_modulus_GPa": 171}, "structure": {"cell": {"a": 3.525, "b": 3.769, "c": 3.915}, "sites": [["Ti", "1a", 0, 0, 0], ["Co", "1f", 0.5, 0.5, 0], ["Pt", "1d", 0.5, 0, 0.5], ["Cu", "1g", 0, 0.5, 0.5]], "relaxed_in": "r²SCAN", "starting_structure": "a calculated one from the Alexandria database"}, "ground_state": {"method": "r²SCAN", "program": "dft", "energy_above_hull_meV_per_atom": 75, "magnetic_order": "antiferromagnetic"}, "notes_on_the_results": {"notes": ["With 2% less and more volume (steps of 0.02 in ln V), and the shape and atoms relaxed, in the same magnetic order, the pressure changes by +3.60 and −3.26 GPa, which is a bulk modulus of 171 GPa. Each 1% of volume changes a by 0.25%, b by 0.51% and c by 0.24%.", "The integral of the spin density's size, which is 0.35 μB per atom, changes by −23.33% when squeezed and by +17.87% when stretched, so d ln m/d ln V is 10.30."]}, "run_times": {"this_property": ["r²SCAN relaxation in a fixed cell, 7 runs (8 atoms, 880 k-points, spin-polarised, 1 step): 18 to 29 s each on 16 vCPUs, summing to 2.6 min."]}}